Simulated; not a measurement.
{"formula": "ZrNiAs", "space_group": "P6_3/mmc", "property": "optical response and colour of a metal", "method": {"name": "r²SCAN", "program": "dft", "known_error": "In our tests on 21 metals, its reflectance near 633 nm missed the measured one by 4 percentage points in the median, but by 19 to 28 in copper, TiN and AuAl₂, and in an earlier test by 38 in VN."}, "notes": ["The spectrum is that of independent particles, without local fields or spin–orbit coupling. The free electrons' damping isn't calculated, but taken as 0.1 eV. The transitions between bands are smeared by 0.1 eV, and their lifetimes, which would smooth peaks and dips, are left out.", "A reflectance is a flat surface's at normal incidence, and the colour is that of its mirror reflection in daylight. They and ε are means over polarisations. The film is free-standing and has that mean ε, and the sunlight is AM1.5G. The sphere is far smaller than the wavelength, and a value for a range is a mean over photon energy."], "caution": "Some of these results are doubtful; see the notes after them.", "values": {"unscreened_plasma_energy_of_free_electrons_eV": null, "polarisation_of_plasmon_and_onset": "none, as they are those of the mean ε", "lowest_plasmon_eV": null, "interband_onset_eV": null, "reflectance_percent": {"450 nm": 44, "550 nm": 49, "633 nm": 51, "650 nm": 50}, "permittivity_at_633_nm": {"ε1": 9.3, "ε2": 23}, "interband_ε2": {"0.5 eV": 40, "0.75 eV": 57, "1 eV": 36, "1.25 eV": 26, "1.5 eV": 20, "2 eV": 23, "3 eV": 15, "5 eV": 12}, "colour_CIELAB": {"L*": 76, "a*": 0, "b*": 5, "C*": 5}, "sunlight_absorbed_by_an_opaque_piece_percent": 48, "daylight_through_a_10_nm_film_percent": 23, "width_of_hyperbolic_range_eV": 0.0, "absorption_of_a_small_sphere_in_water_um2_per_um3": {"400 to 700 nm": 12, "700 to 1350 nm": 4.9}, "mean_interband_ε2_from_800_to_2500_nm": 37}, "structure": {"cell": {"a": 3.936, "c": 14.213}, "sites": [["Zr", "2a", 0, 0, 0], ["Zr", "2b", 0, 0, 0.25], ["Ni", "4f", "1/3", "2/3", 0.1527], ["As", "4f", "1/3", "2/3", 0.6163]], "relaxed_in": "r²SCAN", "starting_structure": "a calculated one from the Alexandria database"}, "ground_state": {"method": "r²SCAN", "program": "dft", "energy_above_hull_meV_per_atom": 0, "magnetic_order": "none"}, "notes_on_the_results": {"notes": ["In this method it is a semimetal, whose few free carriers depend on how the Fermi level is smeared. Their plasma energy comes out about 1.0 eV (0.9 across c and 1.0 along c), which is too rough to count as a value, and the plasmon gets none either.", "Up to 8 eV, the mean ε₂ of the transitions between bands has local peaks of 57 at 0.8 eV and 14 at 4.6 eV. It is already over 1 at 0.3 eV, the lowest energy that is looked at, so no onset is given.", "At 633 nm, by axis, ε is 8.1 + 27i across c and 12 + 15i along c. Depending on the polarisation, it reflects 55% across c and 43% along c, a contrast of 12 points.", "The absorption of a small sphere of it in water has no strong, clear peak between 0.5 and 5 eV, but rises to 39 μm² per μm³ by 5 eV. The sphere's plasmon needs ε₁ near −3.5 and a small ε₂.", "From 3.38 eV to 4.27 eV, ε₁ is negative for one polarisation and positive for another, and that is the widest of several such stretches. But to count as hyperbolic it has to be larger in size than ε₂ in both, and no such range is 0.05 eV wide. Within that stretch it comes nearest at 4.00 eV, where ε is 4.9 + 11i across c and −1.5 + 9.9i along c."]}, "run_times": {"this_property": ["r²SCAN single point with independent-particle optics (12 atoms, 363 k-points, 188 bands, k·p interpolation between the k-points): 3.6 min on 4 vCPUs (Intel Xeon)."]}}